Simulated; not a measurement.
{"formula": "Cu3NbSe4", "space_group": "P-43m", "property": "Seebeck coefficient against doping and temperature", "of": {"carriers": "holes"}, "method": {"name": "Boltzmann equation at a constant relaxation time, on HSE06's bands with spin–orbit coupling, as our own script fitted them to its levels and r²SCAN's", "program": "The DFT code and BoltzTraP2 26.3.1"}, "notes": ["BoltzTraP2 interpolated the bands from 78 k-points that symmetry leaves distinct, and misses further points near the edges by about 2 meV.", "Each mass is that of one parabolic band with as many holes and the same conductivity or Seebeck coefficient.", "While one sign of carrier conducts, the coefficient depends on how the relaxation time changes with energy, and not on its length. The second set of values has scattering in proportion to the density of states, which in doped crystals missed measurements by more, nearly always falling short, and sometimes had the wrong sign.", "Doping only moves the Fermi level in the static crystal's bands, which is crude at 10²¹ per cm³. Phonon drag and polarons are left out, and whether the crystal can be so doped or so heated isn't calculated.", "The remaining notes are on the crystal's structure and ground state.", "r²SCAN puts Cu's and Ag's filled d levels too high, so such a compound's gap is typically 0.6 to 1.1 eV too narrow, and can close."], "caution": "Some of these results are doubtful; see the notes after them.", "values": {"net_doping_per_cm3": [1e+18, 1e+19, 1e+20, 1e+21], "seebeck_coefficient_microvolt_per_K": {"300 K": [524, 329, 158, 61], "600 K": [642, 445, 256, 106], "900 K": [708, 510, 316, 142]}, "seebeck_coefficient_with_scattering_by_density_of_states_microvolt_per_K": {"300 K": [450, 257, 93, 19], "600 K": [555, 358, 172, 46], "900 K": [621, 423, 231, 73]}, "conductivity_over_relaxation_time_1e18_per_ohm_m_s": {"300 K": [0.039, 0.39, 3.7, 31], "600 K": [0.035, 0.35, 3.4, 28], "900 K": [0.03, 0.3, 2.9, 25]}, "fermi_level_below_the_valence_band_top_eV": {"300 K": [-0.09, -0.03, 0.05, 0.21], "600 K": [-0.24, -0.12, 0.0, 0.19], "900 K": [-0.43, -0.25, -0.07, 0.16]}, "conductivity_mass_in_electron_masses": {"300 K": [0.72, 0.73, 0.76, 0.91], "600 K": [0.81, 0.81, 0.83, 0.99], "900 K": [0.95, 0.95, 0.97, 1.1]}, "seebeck_mass_in_electron_masses": {"300 K": [1.3, 1.3, 1.4, 2.1], "600 K": [1.6, 1.6, 1.7, 1.9], "900 K": [1.8, 1.8, 1.8, 1.9]}, "highest_power_factor_over_relaxation_time_1e10_W_per_m_K2_s": {"300 K": 12, "600 K": 33, "900 K": 51}, "doping_at_that_power_factor_per_cm3": {"300 K": 8e+20, "600 K": 7e+20, "900 K": 8e+20}, "seebeck_coefficient_at_that_power_factor_microvolt_per_K": {"300 K": 68, "600 K": 130, "900 K": 158}, "with_a_coefficient_of_at_least_100_microvolt_per_K": {"highest_power_factor_over_relaxation_time_1e10_W_per_m_K2_s": {"300 K": 11}, "doping_at_that_power_factor_per_cm3": {"300 K": 3e+20}, "seebeck_coefficient_at_that_power_factor_microvolt_per_K": {"300 K": 101}}, "gap_of_these_bands_eV": 2.16}, "structure": {"cell": {"a": 5.663}, "sites": [["Cu", "3c", 0, 0.5, 0.5], ["Nb", "1b", 0.5, 0.5, 0.5], ["Se", "4e", 0.2505, 0.2505, 0.2505]], "relaxed_in": "r²SCAN", "starting_structure": "a calculated one from the Materials Project"}, "ground_state": {"method": "r²SCAN", "program": "dft", "energy_above_hull_meV_per_atom": 0, "magnetic_order": "none"}, "notes_on_the_results": {"notes": ["The bands are r²SCAN's, corrected by a fit to HSE06's own levels at 46 k-points. Near the edges the fit misses a point that is left out of it by about 4 meV, on average.", "The bands have a gap of 2.16 eV, against a gap of 1.52 eV in r²SCAN with spin–orbit coupling.", "Within 0.3 eV of their top, the valence bands have maxima at R (one valley, shared by 2 bands) and at R (one valley, 0.11 eV lower). Valleys with a barrier of under 15 meV between them count as one.", "The highest power factor is sought among the dopings of 10¹⁷ to 10²¹ per cm³ that give the coefficient the carriers' own sign, and leave the Fermi level within 0.5 eV of the gap. At 300 K its coefficient is under 100 μV/K in size, so the carriers' own conduction of heat would leave a poor thermoelectric."], "on_the_method": {"known_error": "In our only tests with gaps over 1 eV in r²SCAN, on three oxides and TiCoSb, whose gaps reach 2.2 eV, it fell short of all 14 measured coefficients, typically by a third."}}, "run_times": {"this_property": ["r²SCAN+SOC single point with band energies, 4 runs (8 atoms, 54 k-points): from 14 s (bands at 4 k-points) to 30 s (bands at 11 k-points) on 4 vCPUs (AMD EPYC), summing to 90 s.", "r²SCAN+SOC single point with band energies (8 atoms, 54 k-points, bands at 84 k-points): 32 s on 16 vCPUs (AMD EPYC).", "Gaussian-process model of a hybrid's correction to the bands, 4 runs: 1 to 2 s each on 4 vCPUs (Intel Xeon), summing to 6 s.", "HSE06+SOC single point with band energies, 3 runs (8 atoms, 3×3×3 k-mesh, light settings): from 2.8 min (bands at 12 k-points) to 4.2 min (bands at 18 k-points) on 16 vCPUs (AMD EPYC), summing to 10 min.", "BoltzTraP2, band interpolation and Boltzmann transport (8 atoms, 18 bands, 78 irreducible k-points): 7 s on 4 vCPUs (Intel Xeon).", "BoltzTraP2, band interpolation and search for valleys (8 atoms, 18 bands, 78 irreducible k-points): 2 s on 4 vCPUs (Intel Xeon).", "Together these used 3.0 vCPU-hours."]}}